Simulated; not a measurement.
{"formula": "Cs2KTlCl6", "space_group": "Fm-3m", "property": "Bader charges", "method": {"name": "r²SCAN+rVV10, with Bader's analysis of the density", "program": "our DFT code", "known_error": "In our tests on over 100 crystals, our DFT code's and VASP's mean charges of an element differed by 0.01 e in the median, and by about 0.3 e at most, in perchlorates, where our DFT code's match a calculation with all the electrons."}, "notes": ["A Bader charge is not an oxidation state: in a salt it's usually smaller, and in an alloy it also counts how the atoms share the space.", "Our own script averages the atoms' charges, and gives any maximum of the density on a bond between two like atoms of a non-metal or metalloid to those atoms.", "The values leave out spin–orbit coupling.", "The remaining notes are on the crystal's structure and ground state.", "The gap of a halide in r²SCAN+rVV10 is typically 25 to 35% too narrow, by our tests."], "values": {"mean_charges_e": {"Cs": 0.9, "K": 0.84, "Tl": 1.43, "Cl": -0.68}, "mean_basin_volumes_Å3": {"Cs": 41.9, "K": 18.6, "Tl": 17.0, "Cl": 35.0}}, "structure": {"cell": {"a": 10.98}, "sites": [["Cs", "8c", 0.25, 0.25, 0.25], ["K", "4a", 0, 0, 0], ["Tl", "4b", 0.5, 0.5, 0.5], ["Cl", "24e", 0.2652, 0, 0]], "relaxed_in": "r²SCAN+rVV10", "starting_structure": "a calculated one from the Materials Project"}, "ground_state": {"method": "r²SCAN+rVV10", "program": "our DFT code", "energy_above_hull_meV_per_atom": 13, "magnetic_order": "none"}, "run_times": {"this_property": ["Our DFT code, r²SCAN+rVV10 single point with Bader charges (10 atoms, 5×5×5 k-mesh): 11 s on 4 vCPUs (Intel Xeon)."]}}